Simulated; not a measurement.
{"material": "amorphous SiO₂/largely crystalline HfO₂ with an oxide layer of 75% P and 25% Y", "family": "dipole layers between amorphous silica and largely crystalline hafnia", "design": {"dopant": "P", "codopant": "Y", "share": 25}, "added_cations_1e14_per_cm2": {"P": 5.44, "Y": 1.81}, "method": "Learned potentials made this structure. NEP89 quenched the two films, and PET-MAD relaxed them, and then, with every mass set to 25 u, melted the middle of the stack at 5000 K, held it at 3200 K for 4.5 ps, cooled it to 1400 K in 9 ps and then to 100 K, and relaxed it. r²SCAN at 500 eV (PAW, Γ point, dipole correction) then relaxed it for up to 12 steps, towards 0.12 eV/Å. Atoms tagged 0 stayed where the potentials put them, and those tagged 2 moved as one body. The undoped stacks' and crystalline oxides' values were calculated beforehand in the DFT code, with the same PAW files. A threshold shift is the vacuum step of a blank, which is the same stack with a layer of HfO₂, less this stack's. Each film's order is measured by the strongest Bragg peak of its outermost 12 cations, which is 1 in a perfect crystal. With only that many atoms, even a glass has a sizeable peak by chance. They are mostly atoms that are held during the melt, so either film can be less ordered nearer the layer. A cell counts only if a chain of bonds to oxygen joins the silica to the hafnia. By our own rule, a bond is within 1.25 times the sum of two covalent radii, or 3.1 Å for Ag, Cd, Hg, Tl, Pb, Bi and Po. This test wasn't applied to the blank's cells, or to those of the check against measurements. In trials with P alone, no chain of bonds joined the silica to the hafnia in 3 of 16 cells. The shift of such a cell is that of two separate faces with the oxide between them, and not of a bonded gate stack.", "check_against_measurements": "This method missed its check: for six elements, differences between mean shifts were 0.32 V off, where 0.25 was allowed and predicting no change gives 0.44. That supports a large change's direction, and not its size. The other quantities are unchecked. No measured shift was compared for P. Measured with Y alone, in other stacks: −0.14 V for 0.1 nm of its oxide, and −0.22 V for 0.7 nm (Zheng et al., IEEE Transactions on Electron Devices, 2022).", "limits": "There is no silicon channel, gate metal or fixed charge, and the layer was put at the interface by hand. The potentials have no explicit long-range electrostatics. PET-MAD's energies favour large dipoles more than r²SCAN's do, so it probably exaggerates differences between layers. The slab's free faces can set its gap. The melt's height is fixed by an assumed volume for each oxide, which the added thickness mostly repeats.", "zero_of_the_shifts": "The blank only adds HfO₂ to HfO₂, which should shift nothing, yet its vacuum step lies 0.26 ± 0.05 V from that of the stack with no layer, for an unknown cause. So the zero of these shifts is unsure by about that much, and those from the blank were mostly more negative than the measured ones.", "threshold_shift_of_all_cells_V": {"mean": -0.42, "standard_error": 0.111, "cells": 114, "mean_from_the_stack_with_no_layer": -0.139}, "r2SCAN": {"vacuum_step_hafnia_less_silica_eV": 1.526, "slab_gap_eV": 2.837, "highest_filled_state_shares": {"Si": 0.0, "O": 0.95, "Hf": 0.05, "Y": 0.0, "P": 0.0}, "lowest_empty_state_shares": {"Si": 0.28, "O": 0.72, "Hf": 0.0, "Y": 0.0, "P": 0.0}, "threshold_shift_V": -2.899, "largest_force_left_eV_per_angstrom": 0.092, "dopants": {"P": {"effective_coordination_number": 3.91, "oxygen_bond_angstrom": 1.539, "share_of_its_oxygens_on_Si": 0.33, "share_of_its_oxygens_on_Hf": 0.54}, "Y": {"effective_coordination_number": 5.72, "oxygen_bond_angstrom": 2.278, "share_of_its_oxygens_on_Si": 0.0, "share_of_its_oxygens_on_Hf": 0.83}}, "strongest_Bragg_peak_of_the_outermost": {"Hf": 1.0, "Si": 0.8}, "fewest_bonds_to_cut_to_part_the_films": 3, "Si_O_Si_bridges": 44, "oxygens_on_one_Si": 8, "O_O_bonds": 0}, "structure_from_the_learned_potentials": {"cell_angstrom": [10.5, 10.5, 30.0], "elements": "Si Si Si O Si O Si O O O O Si Si Si Si O O Si O Si Si O O Si O Si O O Si O O Si O Si O Si Si O Si Si Si O O O O O O O O Si O O O O Si O O O O O O O O O O O O O O O O O O Hf Hf O O O O O O O O O Hf O O O O O O O O Hf O O O Hf O Hf O O Hf O Hf Hf Hf O O O Hf O O Hf Hf O O Hf O O Hf Hf O O O Hf Hf O O Hf Hf O Hf O O O O Hf Hf O O Hf O O Y O O O O P P O P O O P O O P Y O O O O O O P O O O", "tags": "10111100011101110101110110100110100001000111000001010100100100000101011121111211211122212221211122121122112222222211222211212111121121211212122111111111111111111111111111", "positions_angstrom": [[2.041, 4.763, 10.868], [4.583, 10.281, 6.134], [5.248, 4.372, 12.837], [0.8, 0.929, 10.761], [9.386, 8.829, 11.771], [8.34, 3.876, 10.093], [7.96, 3.932, 8.52], [3.571, 0.845, 5.376], [2.392, 4.998, 7.638], [2.831, 1.274, 12.428], [6.099, 6.932, 9.738], [7.32, 7.004, 10.813], [2.43, 1.911, 5.893], [2.215, 0.35, 11.178], [4.514, 3.068, 10.418], [3.128, 0.567, 9.87], [4.439, 0.126, 7.737], [2.827, 5.893, 13.662], [9.932, 1.533, 7.392], [9.51, 3.931, 11.209], [9.746, 1.048, 11.145], [4.415, 5.631, 13.383], [4.771, 2.489, 8.915], [1.439, 8.656, 13.102], [5.288, 4.262, 11.189], [3.667, 1.329, 8.538], [2.77, 5.932, 9.949], [2.744, 3.464, 5.465], [8.448, 7.494, 6.691], [7.838, 8.366, 11.55], [1.322, 9.924, 14.106], [3.612, 7.319, 6.421], [2.075, 5.167, 12.432], [7.721, 10.218, 5.952], [0.664, 5.128, 5.772], [2.115, 6.365, 8.47], [6.062, 6.389, 8.159], [0.389, 1.441, 15.417], [2.249, 4.91, 6.013], [8.604, 1.15, 8.246], [9.87, 1.815, 5.788], [2.932, 3.411, 10.577], [2.122, 9.336, 11.762], [8.678, 6.454, 10.091], [9.361, 3.34, 5.451], [0.924, 1.578, 5.324], [7.606, 2.42, 8.061], [9.434, 7.773, 7.969], [8.337, 8.736, 5.65], [9.866, 7.323, 9.395], [4.711, 6.505, 7.299], [4.996, 1.764, 11.354], [7.852, 10.403, 7.565], [9.336, 10.384, 12.172], [9.651, 4.77, 6.195], [9.295, 4.494, 7.767], [0.63, 6.447, 9.054], [6.132, 10.405, 5.607], [3.072, 6.178, 5.365], [0.472, 4.351, 10.647], [4.128, 8.732, 5.835], [7.008, 7.414, 7.385], [8.808, 6.131, 5.86], [6.715, 4.896, 8.149], [2.352, 7.602, 7.431], [10.428, 8.103, 12.807], [8.712, 0.802, 5.209], [2.392, 7.464, 13.66], [2.51, 1.845, 7.52], [8.888, 0.887, 9.795], [6.932, 6.097, 12.103], [9.543, 2.46, 11.86], [8.659, 1.698, 24.718], [6.069, 5.109, 18.855], [8.639, 10.452, 20.625], [0.411, 4.097, 15.947], [4.966, 6.926, 19.252], [8.629, 3.449, 22.763], [2.333, 4.891, 20.327], [0.878, 1.34, 18.106], [0.974, 8.684, 24.791], [4.29, 8.794, 20.948], [10.252, 3.817, 18.731], [1.83, 7.312, 19.773], [4.783, 5.186, 23.247], [8.662, 8.691, 24.727], [8.626, 10.438, 22.771], [7.887, 7.899, 16.812], [5.903, 3.44, 22.951], [3.413, 1.691, 24.73], [8.632, 6.949, 22.762], [4.511, 1.66, 21.257], [0.659, 6.943, 22.962], [3.691, 3.441, 20.582], [7.299, 1.557, 20.227], [9.98, 5.349, 21.073], [3.414, 8.682, 24.718], [7.373, 6.94, 24.344], [2.831, 1.985, 19.468], [10.039, 5.195, 23.249], [8.52, 1.513, 17.319], [7.381, 5.498, 20.251], [7.367, 3.444, 24.344], [3.38, 6.92, 22.77], [8.672, 7.065, 20.632], [3.348, 0.166, 20.595], [10.039, 8.69, 23.26], [3.373, 10.443, 22.773], [3.374, 3.431, 22.764], [3.412, 5.178, 24.724], [10.04, 1.692, 23.256], [0.972, 1.693, 24.786], [0.97, 5.192, 24.782], [7.37, 10.442, 24.352], [3.287, 1.427, 17.61], [6.75, 4.201, 13.472], [0.651, 3.442, 22.965], [2.124, 10.438, 24.361], [6.224, 8.688, 24.775], [0.652, 10.44, 22.978], [10.141, 2.614, 17.17], [6.626, 1.738, 18.373], [6.218, 5.191, 24.773], [4.958, 3.407, 18.943], [8.66, 5.199, 24.714], [3.454, 6.75, 20.615], [5.714, 8.886, 19.299], [5.139, 1.33, 16.827], [10.02, 10.002, 18.913], [2.122, 6.934, 24.354], [8.646, 9.8, 16.962], [9.644, 6.903, 18.955], [4.782, 1.692, 23.253], [9.726, 8.751, 21.219], [6.22, 1.697, 24.777], [9.695, 1.59, 21.13], [7.235, 8.61, 20.549], [4.79, 8.686, 23.251], [0.682, 5.714, 19.288], [5.898, 10.441, 22.967], [4.752, 0.183, 19.062], [2.123, 3.438, 24.352], [5.905, 6.936, 22.953], [4.763, 5.12, 21.109], [5.487, 10.041, 15.463], [4.947, 0.524, 13.544], [10.133, 8.604, 10.334], [7.516, 10.302, 15.511], [0.165, 9.632, 16.288], [0.954, 0.067, 19.038], [4.318, 1.593, 12.747], [2.496, 5.19, 15.083], [6.439, 7.47, 16.457], [2.309, 9.997, 18.527], [7.339, 10.131, 18.525], [1.072, 0.091, 15.515], [8.172, 6.139, 14.418], [1.279, 0.211, 20.524], [1.838, 4.498, 16.341], [8.689, 3.485, 20.407], [2.531, 0.261, 16.025], [7.412, 3.603, 18.395], [6.213, 6.05, 16.999], [2.642, 3.223, 16.702], [9.048, 4.853, 12.47], [5.533, 8.525, 17.26], [7.797, 5.388, 13.244], [1.824, 5.494, 17.477], [5.973, 7.789, 15.051], [4.4, 3.021, 13.375]]}, "structure_after_r2SCAN": {"cell_angstrom": [10.5, 10.5, 30.0], "elements": "Si Si Si O Si O Si O O O O Si Si Si Si O O Si O Si Si O O Si O Si O O Si O O Si O Si O Si Si O Si Si Si O O O O O O O O Si O O O O Si O O O O O O O O O O O O O O O O O O Hf Hf O O O O O O O O O Hf O O O O O O O O Hf O O O Hf O Hf O O Hf O Hf Hf Hf O O O Hf O O Hf Hf O O Hf O O Hf Hf O O O Hf Hf O O Hf Hf O Hf O O O O Hf Hf O O Hf O O Y O O O O P P O P O O P O O P Y O O O O O O P O O O", "tags": "10111100011101110101110110100110100001000111000001010100100100000101011121111211211122212221211122121122112222222211222211212111121121211212122111111111111111111111111111", "positions_angstrom": [[2.061, 4.758, 10.869], [4.583, 10.281, 6.134], [5.297, 4.366, 12.819], [0.822, 0.963, 10.819], [9.394, 8.848, 11.78], [8.358, 3.889, 10.078], [7.96, 3.932, 8.52], [3.571, 0.845, 5.376], [2.392, 4.998, 7.638], [2.898, 1.256, 12.426], [6.104, 6.939, 9.73], [7.327, 7.023, 10.814], [2.43, 1.911, 5.893], [2.238, 0.35, 11.196], [4.537, 3.057, 10.426], [3.114, 0.57, 9.854], [4.439, 0.126, 7.737], [2.879, 5.901, 13.641], [9.932, 1.533, 7.392], [9.53, 3.942, 11.199], [9.76, 1.065, 11.162], [4.461, 5.642, 13.301], [4.771, 2.489, 8.915], [1.472, 8.663, 13.085], [5.347, 4.242, 11.166], [3.667, 1.329, 8.538], [2.78, 5.931, 9.928], [2.744, 3.464, 5.465], [8.448, 7.494, 6.691], [7.844, 8.391, 11.525], [1.372, 9.951, 14.039], [3.612, 7.319, 6.421], [2.1, 5.174, 12.415], [7.721, 10.218, 5.952], [0.664, 5.128, 5.772], [2.115, 6.365, 8.47], [6.062, 6.389, 8.159], [0.452, 1.46, 15.349], [2.249, 4.91, 6.013], [8.604, 1.15, 8.246], [9.87, 1.815, 5.788], [2.961, 3.417, 10.572], [2.14, 9.319, 11.712], [8.675, 6.472, 10.072], [9.361, 3.34, 5.451], [0.924, 1.578, 5.324], [7.606, 2.42, 8.061], [9.434, 7.773, 7.969], [8.337, 8.736, 5.65], [9.869, 7.346, 9.406], [4.711, 6.505, 7.299], [5.03, 1.742, 11.324], [7.852, 10.403, 7.565], [9.32, 10.401, 12.164], [9.651, 4.77, 6.195], [9.295, 4.494, 7.767], [0.634, 6.471, 9.054], [6.132, 10.405, 5.607], [3.072, 6.178, 5.365], [0.494, 4.343, 10.62], [4.128, 8.732, 5.835], [7.008, 7.414, 7.385], [8.808, 6.131, 5.86], [6.715, 4.896, 8.149], [2.352, 7.602, 7.431], [10.45, 8.116, 12.782], [8.712, 0.802, 5.209], [2.431, 7.465, 13.604], [2.51, 1.845, 7.52], [8.934, 0.895, 9.78], [6.962, 6.116, 12.1], [9.525, 2.478, 11.855], [8.793, 1.736, 24.681], [6.176, 5.126, 18.904], [8.79, 10.489, 20.622], [0.534, 4.108, 15.888], [5.097, 6.969, 19.231], [8.762, 3.487, 22.727], [2.454, 4.931, 20.308], [0.975, 1.375, 18.051], [1.108, 8.722, 24.755], [4.418, 8.833, 20.917], [10.367, 3.854, 18.68], [1.977, 7.352, 19.723], [4.917, 5.224, 23.211], [8.796, 8.728, 24.691], [8.76, 10.475, 22.735], [7.981, 7.926, 16.791], [6.037, 3.477, 22.915], [3.547, 1.728, 24.693], [8.766, 6.986, 22.726], [4.62, 1.688, 21.216], [0.792, 6.98, 22.926], [3.79, 3.46, 20.55], [7.43, 1.565, 20.195], [10.129, 5.39, 21.024], [3.548, 8.719, 24.681], [7.506, 6.977, 24.308], [2.933, 2.015, 19.424], [10.173, 5.232, 23.212], [8.623, 1.534, 17.285], [7.52, 5.53, 20.249], [7.501, 3.482, 24.307], [3.514, 6.958, 22.733], [8.812, 7.097, 20.598], [3.457, 0.196, 20.58], [10.173, 8.727, 23.224], [3.507, 10.481, 22.736], [3.508, 3.468, 22.728], [3.546, 5.215, 24.687], [10.173, 1.73, 23.22], [1.106, 1.73, 24.75], [1.103, 5.23, 24.745], [7.504, 10.479, 24.315], [3.408, 1.412, 17.59], [6.803, 4.21, 13.446], [0.785, 3.48, 22.929], [2.258, 10.475, 24.325], [6.357, 8.725, 24.739], [0.786, 10.477, 22.941], [10.219, 2.655, 17.145], [6.724, 1.784, 18.369], [6.352, 5.228, 24.737], [5.09, 3.394, 18.918], [8.793, 5.236, 24.678], [3.582, 6.782, 20.587], [5.822, 8.919, 19.27], [5.26, 1.319, 16.783], [10.126, 10.042, 18.858], [2.256, 6.972, 24.318], [8.756, 9.828, 16.946], [9.778, 6.936, 18.912], [4.916, 1.729, 23.217], [9.865, 8.788, 21.173], [6.354, 1.735, 24.74], [9.838, 1.628, 21.082], [7.374, 8.641, 20.467], [4.924, 8.723, 23.215], [0.815, 5.751, 19.258], [6.032, 10.478, 22.931], [4.832, 0.211, 19.023], [2.257, 3.476, 24.316], [6.038, 6.974, 22.916], [4.911, 5.128, 21.02], [5.674, 10.052, 15.451], [5.04, 0.517, 13.524], [10.125, 8.636, 10.321], [7.697, 10.302, 15.422], [0.284, 9.64, 16.24], [1.06, 0.105, 18.984], [4.388, 1.569, 12.737], [2.614, 5.194, 15.048], [6.537, 7.473, 16.457], [2.398, 10.027, 18.451], [7.394, 10.169, 18.425], [1.156, 0.129, 15.474], [8.245, 6.137, 14.41], [1.39, 0.236, 20.466], [1.95, 4.494, 16.316], [8.825, 3.515, 20.382], [2.617, 0.314, 15.942], [7.536, 3.642, 18.393], [6.328, 6.06, 17.009], [2.765, 3.232, 16.648], [9.078, 4.898, 12.424], [5.626, 8.537, 17.232], [7.839, 5.406, 13.237], [1.947, 5.505, 17.433], [6.077, 7.772, 15.04], [4.465, 3.007, 13.348]]}, "notes_on_the_results": {"note": "This is one small cell. Its step scatters from cell to cell by 0.6 to 1.2 V, depending on the layer, so only the mean of many is a prediction. A state's shares are as the DFT code divides it among the atoms, and another division would give other shares. In 26 of the 114 cells in the mean, cutting 3 bonds or fewer would part the two films. The other 88 have a mean shift of −0.44 ± 0.13 V."}, "run_times": ["melt and quench of 2 cells with the learned potential PET-MAD, 64 runs (170 atoms): 2,610 to 5,539 s each on 4 vCPUs (AMD EPYC, Intel Xeon).", "r²SCAN relaxation, 128 runs (170 atoms): 126 to 662 s each on 16 vCPUs (AMD EPYC, Intel Xeon).", "HSE06 single point, 3 runs (170 atoms): 481 to 887 s each on 16 vCPUs (AMD EPYC, Intel Xeon)."]}